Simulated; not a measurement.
{"formula": "Ti4Ge(PO4)6", "space_group": "R3", "property": "electric field gradients and quadrupole couplings", "method": {"name": "r²SCAN+U (U = 1.4 eV on Ti)", "program": "dft", "known_error": "In our tests on 74 crystals, none a known magnet or with a U, 83 quadrupole couplings lay typically 10% from the measured ones, but small ones can be far off, and in four salts with nearly degenerate d orbitals Fe's Mössbauer splittings were mostly 1.6 to 3 times too large."}, "notes": ["The gradients are for atoms at rest. Vzz is the tensor's principal value of largest size. A coupling is the size of eQVzz/h, for the isotope's tabulated quadrupole moment Q (Stone, IAEA, INDC(NDS)-0833, 2021). A site's number counts its element's sites in the structure's order.", "The remaining notes are on the crystal's structure and ground state.", "In our tests on oxides, the gap in r²SCAN with a U missed measured ones by 0.5 eV on average, and was about as often too wide as too narrow."], "caution": "Some of these results are doubtful; see the notes after them.", "structure": {"cell": {"a": 8.335, "c": 22.824}, "sites": [["Ti", "3a", 0, 0, 0], ["Ti", "3a", 0, 0, 0.1979], ["Ti", "3a", 0, 0, 0.4905], ["Ti", "3a", 0, 0, 0.6987], ["Ge", "3a", 0, 0, 0.8712], ["P", "9b", 0.0067, 0.2851, 0.5917], ["P", "9b", 0.0474, 0.6678, 0.7633], ["O", "9b", -0.0115, 0.8092, 0.7495], ["O", "9b", 0.0286, 0.8264, 0.0396], ["O", "9b", 0.0631, 0.2172, 0.2443], ["O", "9b", 0.0785, 0.2176, 0.5417], ["O", "9b", 0.1423, 0.4732, 0.3162], ["O", "9b", 0.1557, 0.4973, 0.5989], ["O", "9b", 0.1869, 0.7356, 0.1114], ["O", "9b", 0.1906, 0.7398, 0.8125]], "relaxed_in": "r²SCAN+U (U = 1.4 eV on Ti)", "starting_structure": "a guess, made by putting other elements into another crystal's structure, and relaxing or resizing it with learned potentials"}, "values": {"sites": {"Ti1": {"Vzz_1e21_V_per_m2": 0.174, "asymmetry": 0.0, "Vzz_axis": "along c", "isotope": "49Ti", "quadrupole_coupling_size_MHz": 1.04, "highest_NQR_line_MHz": 0.223}, "Ti2": {"Vzz_1e21_V_per_m2": 0.4, "asymmetry": 0.0, "Vzz_axis": "along c", "isotope": "49Ti", "quadrupole_coupling_size_MHz": 2.39, "highest_NQR_line_MHz": 0.513}, "Ti3": {"Vzz_1e21_V_per_m2": 0.58, "asymmetry": 0.0, "Vzz_axis": "along c", "isotope": "49Ti", "quadrupole_coupling_size_MHz": 3.47, "highest_NQR_line_MHz": 0.744}, "Ti4": {"Vzz_1e21_V_per_m2": -0.66, "asymmetry": 0.0, "Vzz_axis": "along c", "isotope": "49Ti", "quadrupole_coupling_size_MHz": 3.94, "highest_NQR_line_MHz": 0.845}, "Ge": {"Vzz_1e21_V_per_m2": -15.6, "asymmetry": 0.0, "isotope": "73Ge", "quadrupole_coupling_size_MHz": 73.9, "highest_NQR_line_MHz": 12.3}, "P1": {"Vzz_1e21_V_per_m2": 2.83, "asymmetry": 0.14}, "P2": {"Vzz_1e21_V_per_m2": 2.35, "asymmetry": 0.27}, "O1": {"Vzz_1e21_V_per_m2": 9.58, "asymmetry": 0.18, "isotope": "17O", "quadrupole_coupling_size_MHz": 5.93, "highest_NQR_line_MHz": 1.77}, "O2": {"Vzz_1e21_V_per_m2": 9.08, "asymmetry": 0.09, "isotope": "17O", "quadrupole_coupling_size_MHz": 5.62, "highest_NQR_line_MHz": 1.68}, "O3": {"Vzz_1e21_V_per_m2": 9.84, "asymmetry": 0.05, "isotope": "17O", "quadrupole_coupling_size_MHz": 6.09, "highest_NQR_line_MHz": 1.83}, "O4": {"Vzz_1e21_V_per_m2": 9.26, "asymmetry": 0.19, "isotope": "17O", "quadrupole_coupling_size_MHz": 5.73, "highest_NQR_line_MHz": 1.71}, "O5": {"Vzz_1e21_V_per_m2": 9.95, "asymmetry": 0.14, "isotope": "17O", "quadrupole_coupling_size_MHz": 6.16, "highest_NQR_line_MHz": 1.84}, "O6": {"Vzz_1e21_V_per_m2": 9.84, "asymmetry": 0.81, "isotope": "17O", "quadrupole_coupling_size_MHz": 6.09, "highest_NQR_line_MHz": 1.66}, "O7": {"Vzz_1e21_V_per_m2": 9.42, "asymmetry": 0.11, "isotope": "17O", "quadrupole_coupling_size_MHz": 5.83, "highest_NQR_line_MHz": 1.75}, "O8": {"Vzz_1e21_V_per_m2": 9.57, "asymmetry": 0.13, "isotope": "17O", "quadrupole_coupling_size_MHz": 5.92, "highest_NQR_line_MHz": 1.77}}}, "ground_state": {"method": "r²SCAN+U", "program": "dft", "energy_above_hull_meV_per_atom": 0, "magnetic_order": "none"}, "notes_on_the_results": {"notes": ["Where the asymmetry is near 1, Vzz's sign and axis say little."]}, "run_times": {"this_property": ["r²SCAN+U single point with electric field gradients (35 atoms, 98 k-points): 21 s on 16 vCPUs (AMD EPYC)."]}}